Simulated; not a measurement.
{"formula": "CH8AsN3O4", "space_group": "P2_1/c", "property": "relaxed structure and formation energy", "method": {"name": "r²SCAN+rVV10", "program": "dft", "known_error": "On molecular and organic crystals with hydrogen in our tests, none with a Hubbard U, it put 14 formation energies 0.1 eV per atom below their measured enthalpies, and made volumes 5% too small, on average. Its competing phases and elements may have used any of our builds. Put on one zero, their energies agreed within 0.13 meV per atom in nine of ten, but about one magnetic run in fifty ended in another state."}, "notes": ["The hull is built from a list of measured and predicted phases of these elements, in the same method. Most of those were relaxed by a learned potential and then loosely by DFT, which in a few left the potential's cell as it was.", "The formation energy leaves out zero-point energy, which matters with so much hydrogen, and in our tests those of compounds rich in N–H bonds lay 0.06 to 0.19 eV per atom below their measured enthalpies.", "The cohesive energy is relative to free atoms, and not to free molecules.", "An organic compound can lie far above the hull and still keep, since its bonds change only over high barriers.", "The groups are judged by their atoms' distances, and leave out bonds to metals.", "A label such as H1 counts that element's sites, in the structure's order.", "Our list of phases has no other structure of this formula, so none was compared.", "In a crystal of molecules, the gap in r²SCAN+rVV10 was typically 35 to 45% narrower than by G₀W₀ in our tests."], "structure": {"cell": {"a": 5.968, "b": 13.267, "c": 7.753, "beta": 91.72}, "sites": [["C", "4e", 0.1065, 0.1197, 0.0472], ["H", "4e", 0.0887, 0.1475, 0.3025], ["H", "4e", 0.0895, 0.1032, 0.7882], ["H", "4e", 0.139, 0.6668, 0.6283], ["H", "4e", 0.1466, 0.6849, 0.318], ["H", "4e", 0.2604, 0.5369, 0.0636], ["H", "4e", 0.3862, 0.0618, 0.173], ["H", "4e", 0.3811, 0.0599, 0.9454], ["H", "4e", 0.4594, 0.2192, 0.3591], ["As", "4e", 0.4661, 0.6325, 0.8903], ["O", "4e", 0.2186, 0.5888, 0.9743], ["O", "4e", 0.3835, 0.7249, 0.7582], ["O", "4e", 0.3883, 0.0409, 0.7013], ["O", "4e", 0.368, 0.1746, 0.4384], ["N", "4e", 0.0012, 0.1465, 0.1886], ["N", "4e", 0.0095, 0.1305, 0.8917], ["N", "4e", 0.3111, 0.0797, 0.0583]], "relaxed_in": "r²SCAN+rVV10", "before_relaxation": {"source": "a measured one from the Crystallography Open Database", "space_group": "P2_1/c", "cell": {"a": 6.157, "b": 13.705, "c": 7.721, "beta": 91.71}, "sites": [["C", "4e", 0.1107, 0.1203, 0.0461], ["H", "4e", 0.0727, 0.1418, 0.287], ["H", "4e", 0.086, 0.1119, 0.8012], ["H", "4e", 0.107, 0.6576, 0.6197], ["H", "4e", 0.1154, 0.6759, 0.3228], ["H", "4e", 0.2594, 0.5367, 0.0444], ["H", "4e", 0.367, 0.0708, 0.1592], ["H", "4e", 0.3678, 0.0593, 0.9674], ["H", "4e", 0.4712, 0.216, 0.3581], ["As", "4e", 0.4566, 0.633, 0.8956], ["O", "4e", 0.2251, 0.5831, 0.9762], ["O", "4e", 0.3672, 0.7216, 0.7668], ["O", "4e", 0.3906, 0.0495, 0.696], ["O", "4e", 0.3935, 0.1763, 0.4303], ["N", "4e", 0.011, 0.1494, 0.1865], ["N", "4e", 0.0194, 0.1312, 0.8914], ["N", "4e", 0.3045, 0.0786, 0.0591]]}}, "values": {"formation_energy_eV_per_atom": -0.745, "energy_above_hull_meV_per_atom": 56, "cohesive_energy_eV_per_atom": 3.99, "band_gap_eV": 4.56, "gap_is_direct": false, "least_direct_gap_eV": 4.59, "density_g_per_cm3": 2.18, "volume_Å3_per_atom": 9.02, "magnetic_order": "none", "covalent_groups_of_non_metals_per_formula_unit": {"CH6N3": 1, "H2AsO4": 1}, "dimensions_of_bonding": 0, "is_polar": false, "nearest_neighbours_Å": {"H–O": 1.0, "H–N": 1.01, "C–N": 1.33, "As–O": 1.66}, "neighbours": {"C": "3 N at 1.33 Å", "H1, H3, H4 and H7": "1 N at 1.01 to 1.02 Å, facing 1 O at 1.91 to 1.98 Å (N–H···O 151 to 160°)", "H2 and H6": "1 N at 1.01 Å, facing 1 O at 2.09 to 2.13 Å (N–H···O 144 to 145°)", "H5 and H8": "1 O at 1.00 to 1.02 Å, facing 1 O at 1.52 to 1.66 Å (O–H···O 167 to 173°)", "As": "4 O (2 at 1.66 and 2 at 1.73 Å) [AsO₄ tetrahedron, angles 104 to 115°]", "O1 and O4": "1 H at 1.00 to 1.02 Å and 1 As at 1.73 Å", "O2 and O3": "1 H at 1.52 to 1.66 Å (bonded to another atom) and 1 As at 1.66 Å", "N1, N2 and N3": "2 H at 1.01 to 1.02 Å (117 to 121° apart) and 1 C at 1.33 Å"}, "lowest_mixture_of_other_formulas": [{"formula": "NH4HCO3", "space_group": "Pccn", "share_of_atoms": 0.392, "formation_energy_eV_per_atom": -0.965, "structure_is_from": "the Materials Project"}, {"formula": "NH4AsO2", "space_group": "P2_1/c", "share_of_atoms": 0.314, "formation_energy_eV_per_atom": -0.835}, {"formula": "NH4CH2O2N", "space_group": "Ibam", "share_of_atoms": 0.216, "formation_energy_eV_per_atom": -0.731, "structure_is_from": "the Materials Project"}, {"formula": "N2", "space_group": "P4_2/mnm", "share_of_atoms": 0.059, "formation_energy_eV_per_atom": -0.047, "structure_is_from": "the Materials Project"}, {"formula": "As", "share_of_atoms": 0.02}], "energy_above_that_mixture_meV_per_atom": 56}, "measured": ["Measured at 295 K: a = 6.157 Å, b = 13.705 Å, c = 7.721 Å and β = 91.71° (Wilkinson and Harrison, Acta Crystallographica E, 2005; COD 2207077). The relaxed volume is 5.8% smaller. In the measured cell, the relaxed fractional coordinates put every atom but H within 0.18 Å of its measured place, and every H within 0.25 Å. A measured place of H is often rough, above all where it was found with X-rays, which hardly see H and put it too near the atom that it is bonded to.", "Measured: volume 9.58 Å³/atom (295 K, diffraction)."], "notes_on_the_results": {"notes": ["DFT reaches this structure both by itself and after a learned potential has taken the relaxation's first steps. No distortion of lower symmetry was looked for, except any that an order of spins or orbitals brings, so the crystal may be unstable against one.", "Its volume ends 6% smaller than in the measured structure from which it began. The calculation leaves out thermal and zero-point expansion.", "The strongest bonds, judged by their lengths, form separate CH₆N₃ and H₂AsO₄ groups, and the shortest contact between those is H–O at 1.52 Å. That joins two of one kind of part, and not parts of different kinds. Between atoms other than H it is O–O at 2.54 Å.", "The formation energy is relative to graphite, H₂ molecules, grey As, O₂ molecules and N₂ molecules.", "The relaxed crystal is itself among the listed phases, one from the Materials Project, and the Materials Project or the COD lists a sample in its space group.", "No moments survive from a start with parallel spins.", "The band gap is indirect, from the zone-boundary point k = (0.5, 0, 0) to Γ. The least direct gap lies at Γ. Here k is in the reciprocal axes of the conventional cell."]}, "run_times": {"relaxation_and_ground_state": ["The learned potential PET-MAD, first guess at the structure, which DFT may not use (68 atoms): 28 s on 4 vCPUs (Intel Xeon).", "r²SCAN+rVV10 single point, 2 runs (68 atoms, 18 k-points, spin-polarised): 23 to 58 s each on 16 vCPUs (Intel Xeon).", "r²SCAN+rVV10 relaxation, 4 runs (68 atoms): from 23 s (12 k-points, 4 steps) to 61 s (84 k-points, 2 steps) on 16 vCPUs (Intel Xeon), summing to 2.9 min.", "r²SCAN+rVV10 single point with band energies, 2 runs (68 atoms, 18 k-points): 18 s (bands at 10 k-points) and 50 s (bands at 75 k-points) on 16 vCPUs (Intel Xeon).", "Together these used 87 vCPU-minutes."]}}